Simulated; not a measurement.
{"formula": "C5H10Cl2O2", "space_group": "Cc", "property": "band gap", "method": {"name": "HSE06, without phonons or spin–orbit coupling, but for the values that name the coupling", "program": "dft", "known_error": "In our tests on crystals of molecules or rare-gas atoms, HSE06's gap was 2 to 4.6 eV narrower than our G₀W₀'s and 3.8 narrower than one measured band gap, though 0.3 above one edge of absorption."}, "notes": ["HSE06's band edges were sought on its k-mesh, at points where the ground state's bands lie at or near their edges, and where its own levels pointed to a narrower gap. So a place that symmetry doesn't fix is usually taken from those bands, and is only rough.", "Coordinates of k are in the reciprocal axes of the conventional cell."], "structure": {"cell": {"a": 6.068, "b": 18.965, "c": 6.356, "beta": 98.61}, "sites": [["C", "4a", 0, 0.0746, 0], ["C", "4a", 0.0008, 0.2017, 0.1127], ["C", "4a", 0.1442, 0.1367, 0.0881], ["C", "4a", 0.2621, 0.1168, 0.3102], ["C", "4a", 0.315, 0.1557, 0.9428], ["H", "4a", 0.1015, 0.0282, -0.017], ["H", "4a", 0.1094, 0.2462, 0.1685], ["H", "4a", 0.1428, 0.1013, 0.4137], ["H", "4a", 0.1973, 0.3057, 0.6824], ["H", "4a", 0.228, 0.1733, 0.7884], ["H", "4a", 0.3613, 0.1611, 0.3808], ["H", "4a", 0.3757, 0.4376, 0.6019], ["H", "4a", 0.4143, 0.1093, 0.9164], ["H", "4a", 0.4081, 0.2847, 0.4566], ["H", "4a", 0.4198, 0.2536, 0.9505], ["O", "4a", 0.3504, 0.3107, 0.7607], ["O", "4a", 0.4591, 0.2103, 1.0356], ["Cl", "4a", 0.3463, 0.4084, 0.239], ["Cl", "4a", 0.4531, 0.0445, 0.3047]], "relaxed_in": "r²SCAN+rVV10", "starting_structure": "a measured one from the Crystallography Open Database"}, "values": {"band_gap_eV": 7.15, "gap_type": "indirect", "valence_top_at": "zone-boundary point k = (0, 1, 0)", "conduction_bottom_at": "near k = (0.25, 0.08, 0.23)", "least_direct_gap_eV": 7.22, "least_direct_gap_at": "near k = (0.26, 1, 0.28)", "band_gap_with_spin_orbit_eV": 7.14}, "ground_state": {"method": "r²SCAN+rVV10", "program": "dft", "energy_above_hull_meV_per_atom": 173, "band_gap_eV": 5.93, "magnetic_order": "none"}, "notes_on_the_results": {"notes": ["The gap with spin–orbit coupling is HSE06's, less the 0.01 eV that the coupling takes from the gap in r²SCAN on this structure.", "The remaining notes are on the crystal's structure and ground state.", "Its volume ends 6% smaller than in the measured structure from which it began. The calculation leaves out thermal and zero-point expansion."]}, "run_times": {"this_property": ["HSE06 single point with band energies (38 atoms, 15 k-points, bands at 7 k-points): 29 s on 16 vCPUs (AMD EPYC).", "r²SCAN single point (38 atoms, 36 k-points): 20 s on 4 vCPUs (AMD EPYC).", "r²SCAN single point (38 atoms, 108 k-points): 14 s on 16 vCPUs (AMD EPYC).", "r²SCAN single point with band energies, 3 runs (38 atoms, 36 k-points): from 12 s (bands at 66 k-points) to 14 s (bands at 34 k-points) on 16 vCPUs (AMD EPYC), summing to 40 s.", "r²SCAN+SOC single point with band energies (38 atoms, 36 k-points, with a search for the band edges over many further k-points): 68 s on 16 vCPUs (AMD EPYC).", "Together these used 42 vCPU-minutes.", "Of these, the runs added for a study of the band edges with spin–orbit coupling (methods run: r²SCAN, r²SCAN+SOC) used 34 vCPU-minutes.", "A calculation may also rest on runs that weren't added for it."]}}